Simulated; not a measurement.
{"formula": "AgRhBr4", "space_group": "C2/m", "property": "effective masses", "method": {"name": "r²SCAN+rVV10 without spin–orbit coupling or phonons, as the bare bands' conductivity masses, averaged over each edge's carriers at 300 K", "program": "The DFT code and BoltzTraP2 26.3.1", "known_error": "We have no test on the edges of a gap that may lie between d levels, whose masses depend strongly on the functional."}, "notes": ["The layers lie in the bc plane.", "A carrier's mass is the harmonic mean over directions.", "The distance to the next band is the least at one k-point, among the states within 0.1 eV of the edge.", "Coordinates of k are in the reciprocal axes of the conventional cell.", "The remaining notes are on the crystal's structure and ground state.", "r²SCAN+rVV10 puts Cu's and Ag's filled d levels too high, so such a compound's gap is typically 1 to 2 eV too narrow, and can close."], "caution": "Some of these results are doubtful; see the notes after them.", "values": {"electron_mass_mₑ": 1.4, "electron_masses_by_direction_mₑ": {"along b": 0.57, "along a": 2.7, "normal to the ab plane": 20}, "electron_mass_within_layers_mₑ": 1.1, "electron_density_of_states_mass_mₑ": 4.7, "effective_density_of_conduction_states_at_300_K_per_cm3": 2.5e+20, "conduction_bottom_at": "near k = (1, 0.27, 0)", "distance_to_the_next_conduction_band_eV": 0.36, "hole_mass_mₑ": 1.1, "hole_masses_by_direction_mₑ": {"along b": 0.56, "normal to the ab plane": 1.3, "along a": 3.5}, "hole_mass_within_layers_mₑ": 0.79, "hole_density_of_states_mass_mₑ": 1.3, "effective_density_of_valence_states_at_300_K_per_cm3": 3.8e+19, "valence_top_at": "zone-boundary point k = (1, 0, 0)", "distance_to_the_next_valence_band_eV": 0.53}, "structure": {"cell": {"a": 11.689, "b": 3.726, "c": 7.099, "beta": 102.17}, "sites": [["Ag", "2a", 0, 0, 0], ["Rh", "2d", 0, 0.5, 0.5], ["Br", "4i", 0.1198, 0, 0.4068], ["Br", "4i", 0.3718, 0, 0.1694]], "relaxed_in": "r²SCAN+rVV10", "starting_structure": "a calculated one from the Alexandria database"}, "ground_state": {"method": "r²SCAN+rVV10", "program": "dft", "energy_above_hull_meV_per_atom": 42, "magnetic_order": "none"}, "notes_on_the_results": {"notes": ["The gap of these bands, 0.42 eV, is well under HSE06's with spin–orbit coupling, 1.37, but HSE06 can overstate the gaps of such compounds, so either may be the nearer."]}, "run_times": {"this_property": ["r²SCAN+rVV10 single point with band energies, 5 runs (6 atoms, 200 k-points): from 4 s (bands at 293 k-points) to 18 s (bands at 320 k-points) on 16 vCPUs, summing to 44 s.", "r²SCAN+rVV10 single point with band energies (6 atoms, 200 k-points, bands at 1 k-point): 11 s on 4 vCPUs (Intel Xeon).", "BoltzTraP2, band interpolation and Boltzmann transport (6 atoms, 3 bands, 639 irreducible k-points): 13 s on 4 vCPUs (AMD EPYC).", "Together these used 13 vCPU-minutes."]}}